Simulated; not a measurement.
{"formula": "Hf3ZrCN3", "space_group": "Pm-3m", "property": "electric field gradients and quadrupole couplings", "method": {"name": "r²SCAN", "program": "dft", "known_error": "In our tests on 74 crystals, 83 quadrupole couplings of various elements lay typically 10% from the measured ones, and within 25% four times in five, though small ones can be far off."}, "notes": ["The gradients are for atoms at rest. Vzz is the tensor's principal value of largest size. A coupling is the size of eQVzz/h, for the isotope's tabulated quadrupole moment Q (Stone, IAEA, INDC(NDS)-0833, 2021).", "Spin–orbit coupling is left out, which can move the gradients at and beside Hf. In our tests it moved some heavy elements' by next to nothing, and Bi's in Bi₂Se₃ by over half."], "caution": "Some of these results are doubtful; see the notes after them.", "values": {"sites": {"Hf": {"Vzz_1e21_V_per_m2": -21.1, "asymmetry": 0.0, "isotope": "177Hf", "quadrupole_coupling_size_MHz": 1720, "highest_NQR_line_MHz": 369}, "Zr": {"Vzz_1e21_V_per_m2": 0.0}, "C": {"Vzz_1e21_V_per_m2": 0.0}, "N": {"Vzz_1e21_V_per_m2": -0.3, "asymmetry": 0.0, "Vzz_axis": "along ⟨100⟩ (towards a neighbouring Zr)", "isotope": "14N", "quadrupole_coupling_size_MHz": 0.148, "highest_NQR_line_MHz": 0.111}}}, "structure": {"cell": {"a": 4.569}, "sites": [["Hf", "3c", 0, 0.5, 0.5], ["Zr", "1a", 0, 0, 0], ["C", "1b", 0.5, 0.5, 0.5], ["N", "3d", 0.5, 0, 0]], "relaxed_in": "r²SCAN", "starting_structure": "a calculated one, made by putting other elements into a structure from the Materials Project or the Crystallography Open Database and relaxing it with the learned potential PET-OMat"}, "ground_state": {"method": "r²SCAN", "program": "dft", "energy_above_hull_meV_per_atom": 25, "magnetic_order": "none"}, "notes_on_the_results": {"notes": ["Among the atoms of N, Vzz lies along 3 different directions.", "By Löwdin's projections, N's p orbital along the axis of Vzz holds 1.42 electrons, and the two across it 1.42 each on average. These counts move charge from anions to cations, so they compare only between sites with like neighbours, and to about 0.03 electron. In our tests an imbalance of under 0.2 electron followed the gradient poorly.", "At Hf, a coarser mesh of k-points may change the gradient by up to a quarter, or by 0.04 × 10²¹ V/m² where it is small."]}, "run_times": {"this_property": ["r²SCAN single point with electric field gradients, 2 runs (8 atoms): 13 s (2,048 k-points) and 18 s (4,394 k-points) on 4 vCPUs (AMD EPYC).", "r²SCAN single point (8 atoms, 11×11×11 k-mesh): 13 s on 4 vCPUs (AMD EPYC).", "Together these used 2.9 vCPU-minutes."]}}